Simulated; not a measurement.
{"formula": "Ca2Ge2Si", "space_group": "C2/m", "property": "plasma frequency and Fermi velocity", "method": {"name": "r²SCAN", "program": "The DFT code and BoltzTraP2 26.3.1", "known_error": "In our tests on 28 metals, its plasma frequencies missed the measured ones by 13% in the median and were mostly too high, most of all in the magnets Fe and FeSn, at 1.7 and 2.6 times the measured."}, "notes": ["BoltzTraP2 interpolated the bands from 1909 irreducible k-points. The sums over the Fermi surface are at 300 K, without spin–orbit coupling. The plasma frequency is Drude's, unscreened. All electrons are taken to have one mean free path λ, which isn't calculated. Correlations that make electrons heavier are left out."], "structure": {"cell": {"a": 11.423, "b": 4.319, "c": 10.253, "beta": 115.07}, "sites": [["Ca", "4i", 0.1053, 0, 0.4079], ["Ca", "4i", 0.2776, 0, 0.8401], ["Ge", "4i", 0.0723, 0, 0.9386], ["Ge", "4i", 0.3898, 0, 0.3839], ["Si", "4i", 0.4732, 0, 0.2002]], "relaxed_in": "r²SCAN", "starting_structure": "a calculated one from the Alexandria database"}, "values": {"plasma_frequency_eV": 2.08, "rms_fermi_velocity_1e5_m_per_s": 4.2, "resistivity_times_mean_free_path_1e-16_ohm_m2": 52.7, "lowest_plasma_frequency_eV": 1.64, "highest_plasma_frequency_eV": 2.68, "resistivity_times_mean_free_path_along_best_axis_1e-16_ohm_m2": 35.6, "resistivity_times_mean_free_path_along_worst_axis_1e-16_ohm_m2": 74.4}, "ground_state": {"method": "r²SCAN", "program": "dft", "energy_above_hull_meV_per_atom": 70, "magnetic_order": "none"}, "notes_on_the_results": {"notes": ["The plasma frequency is 2.68 eV along b, 1.77 at 12° from the normal to the ab plane and 1.64 at 12° from a, with a root mean square of 2.08. On their own k-mesh, these sums have 0.22 states per eV and atom at the Fermi level.", "The resistivity times λ is 35.6 × 10⁻¹⁶ Ω m² along b, 64.9 at 3° from the normal to the ab plane and 74.4 at 3° from a, with a harmonic mean of 52.7."]}, "run_times": {"this_property": ["r²SCAN single point with band energies, 7 runs (10 atoms, 240 k-points): from 17 s (bands at 112 k-points) to 39 s (bands at 1,909 k-points) on 16 vCPUs (AMD EPYC), summing to 2.8 min.", "BoltzTraP2, band interpolation and Boltzmann transport, 4 runs (10 atoms, 5 bands): from 3 s (112 irreducible k-points) to 18 s (1,909 irreducible k-points) on 4 vCPUs (AMD EPYC), summing to 29 s.", "Together these used 46 vCPU-minutes."]}}